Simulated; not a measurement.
{"formula": "LiMg(NH3)2(BH4)3", "space_group": "P6_3/m", "property": "relaxed structure and formation energy", "method": {"name": "r²SCAN", "program": "dft", "known_error": "On compounds other than oxides and halides in our tests, it missed measured formation enthalpies by 0.06 eV per atom and volumes by 1.6% on average. Its competing phases and elements may have used any of our builds. Put on one zero, their energies agreed within 0.13 meV per atom in nine of ten, but about one magnetic run in fifty ended in another state."}, "notes": ["A learned potential took the relaxation's first steps, and DFT finished it. No distortion of lower symmetry was looked for, except any that an order of spins or orbitals brings, so the crystal may be unstable against one.", "The hull is built from a list of measured and predicted phases of these elements, in the same method. Most of those were relaxed by a learned potential and then loosely by DFT, which in a few left the potential's cell as it was.", "The formation energy leaves out zero-point energy, which matters with so much hydrogen, and in our tests those of compounds rich in N–H bonds lay 0.06 to 0.19 eV per atom below their measured enthalpies.", "A label such as H1 counts that element's sites, in the structure's order.", "The formation energy is relative to bcc Li, hcp Mg, α-rhombohedral B, N₂ molecules and H₂ molecules.", "The gap in r²SCAN is typically 20 to 30% too narrow, by our tests."], "structure": {"cell": {"a": 7.776, "c": 7.846}, "sites": [["Li", "2b", 0, 0, 0], ["Mg", "2c", "1/3", "2/3", 0.25], ["B", "6h", 0.0566, 0.3061, 0.25], ["N", "4f", "1/3", "2/3", 0.5205], ["H", "6h", 0.0313, 0.4497, 0.25], ["H", "6h", 0.1247, 0.7675, 0.25], ["H", "12i", 0.0223, 0.7882, 0.6216], ["H", "12i", 0.2271, 0.6922, 0.5698]], "relaxed_in": "r²SCAN", "before_relaxation": {"source": "a calculated one from the Alexandria database", "space_group": "P6_3/m", "cell": {"a": 7.81, "c": 7.966}, "sites": [["Li", "2b", 0, 0, 0], ["Mg", "2c", "1/3", "2/3", 0.25], ["B", "6h", 0.0541, 0.3058, 0.25], ["N", "4f", "1/3", "2/3", 0.5184], ["H", "6h", 0.0292, 0.45, 0.25], ["H", "6h", 0.1267, 0.7692, 0.25], ["H", "12i", 0.0237, 0.7886, 0.6227], ["H", "12i", 0.2231, 0.6869, 0.5674]]}}, "values": {"formation_energy_eV_per_atom": -0.346, "energy_above_hull_meV_per_atom": 0, "cohesive_energy_eV_per_atom": 3.29, "band_gap_eV": 6.99, "gap_is_direct": true, "least_direct_gap_eV": 6.99, "density_g_per_cm3": 0.89, "volume_Å3_per_atom": 8.22, "magnetic_order": "none", "dimensions_of_bonding": 3, "is_polar": false, "nearest_neighbours_Å": {"N–H": 1.02, "B–H": 1.22, "Li–H": 1.98, "Mg–H": 2.1}, "neighbours": {"Li": "6 H at 1.98 Å [LiH₆ octahedron, angles 81 to 99°]", "Mg": "6 H (3 at 2.10 and 3 at 2.13 Å) and 2 N at 2.12 Å (N–Mg–N 180°) [MgH₆N₂ hexagonal bipyramid]", "B": "4 H (3 at 1.22 and 1 at 1.23 Å)", "N": "3 H at 1.02 Å and 1 Mg at 2.12 Å", "H1 and H2": "1 B at 1.22 to 1.23 Å and 1 Mg at 2.10 to 2.13 Å", "H3": "1 B at 1.22 Å and 1 Li at 1.98 Å", "H4": "1 N at 1.02 Å"}, "shortest_distances_of_other_pairs_Å": {"Li–Li": 3.92}, "lowest_mixture_of_other_formulas": [{"formula": "H2", "share_of_atoms": 0.48}, {"formula": "LiBH4", "space_group": "Pnma", "share_of_atoms": 0.24, "formation_energy_eV_per_atom": -0.373, "structure_is_from": "the Materials Project"}, {"formula": "BN", "space_group": "P6_3/mmc", "share_of_atoms": 0.16, "formation_energy_eV_per_atom": -1.379, "structure_is_from": "the Materials Project"}, {"formula": "MgH2", "space_group": "P4_2/mnm", "share_of_atoms": 0.12, "formation_energy_eV_per_atom": -0.265, "structure_is_from": "the Materials Project"}], "energy_above_that_mixture_meV_per_atom": -4}, "notes_on_the_results": {"notes": ["No other structure of this formula was found to lie lower.", "No moments survive from a start with parallel spins.", "The band gap is direct, at Γ."]}, "run_times": {"relaxation_and_ground_state": ["The learned potential PET-MAD, first guess at the structure, which DFT may not use (50 atoms): 20 s on 4 vCPUs (Intel Xeon).", "r²SCAN single point, 2 runs (50 atoms): 6 s (3×3×3 k-mesh, spin-polarised) and 6 s (5×5×5 k-mesh) on 16 vCPUs (Intel Xeon).", "r²SCAN relaxation (50 atoms, 3×3×3 k-mesh, 7 steps): 10 s on 16 vCPUs (Intel Xeon).", "r²SCAN single point with band energies (50 atoms, 3×3×3 k-mesh, bands at 40 k-points): 9 s on 16 vCPUs (Intel Xeon).", "r²SCAN single point with band energies (50 atoms, 3×3×3 k-mesh, bands at 3 k-points): 11 s on 4 vCPUs (Intel Xeon).", "Together these used 10 vCPU-minutes."]}}